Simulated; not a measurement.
{"formula": "C5H5O3N", "space_group": "P-1", "property": "electric field gradients and quadrupole couplings", "method": {"name": "r²SCAN+rVV10", "program": "dft", "known_error": "In our tests on 74 crystals, 83 quadrupole couplings of various elements lay typically 10% from the measured ones, and within 25% four times in five, though small ones can be far off."}, "notes": ["The gradients are for atoms at rest. Vzz is the tensor's principal value of largest size. A coupling is the size of eQVzz/h, for the isotope's tabulated quadrupole moment Q (Stone, IAEA, INDC(NDS)-0833, 2021). A site's number counts its element's sites in the structure's order.", "Our tests had no ²H, and no ¹⁴N in a molecule. Where water or a CH₃, NH₃ or NH₄ group turns, a measured coupling is an average, and can be far smaller.", "The remaining notes are on the crystal's structure and ground state.", "In a crystal of molecules, the gap in r²SCAN+rVV10 was typically 35 to 45% narrower than by G₀W₀ in our tests."], "caution": "Some of these results are doubtful; see the notes after them.", "values": {"sites": {"C1": {"Vzz_1e21_V_per_m2": 1.68, "asymmetry": 0.78}, "C2": {"Vzz_1e21_V_per_m2": 1.88, "asymmetry": 0.49}, "C3": {"Vzz_1e21_V_per_m2": -3.85, "asymmetry": 0.25}, "C4": {"Vzz_1e21_V_per_m2": 3.55, "asymmetry": 0.67}, "C5": {"Vzz_1e21_V_per_m2": 1.33, "asymmetry": 0.15}, "H1": {"Vzz_1e21_V_per_m2": 2.88, "asymmetry": 0.03, "isotope": "2H", "quadrupole_coupling_size_MHz": 0.199, "highest_NQR_line_MHz": 0.151}, "H2": {"Vzz_1e21_V_per_m2": 2.83, "asymmetry": 0.04, "isotope": "2H", "quadrupole_coupling_size_MHz": 0.196, "highest_NQR_line_MHz": 0.149}, "H3": {"Vzz_1e21_V_per_m2": 2.79, "asymmetry": 0.04, "isotope": "2H", "quadrupole_coupling_size_MHz": 0.193, "highest_NQR_line_MHz": 0.146}, "H4": {"Vzz_1e21_V_per_m2": 2.74, "asymmetry": 0.03, "isotope": "2H", "quadrupole_coupling_size_MHz": 0.189, "highest_NQR_line_MHz": 0.144}, "H5": {"Vzz_1e21_V_per_m2": 2.23, "asymmetry": 0.15, "isotope": "2H", "quadrupole_coupling_size_MHz": 0.154, "highest_NQR_line_MHz": 0.122}, "O1": {"Vzz_1e21_V_per_m2": 16.7, "asymmetry": 0.15, "isotope": "17O", "quadrupole_coupling_size_MHz": 10.3, "highest_NQR_line_MHz": 3.08}, "O2": {"Vzz_1e21_V_per_m2": -12.9, "asymmetry": 0.41, "isotope": "17O", "quadrupole_coupling_size_MHz": 7.97, "highest_NQR_line_MHz": 2.32}, "O3": {"Vzz_1e21_V_per_m2": 12.2, "asymmetry": 0.08, "isotope": "17O", "quadrupole_coupling_size_MHz": 7.53, "highest_NQR_line_MHz": 2.26}, "N": {"Vzz_1e21_V_per_m2": 11.3, "asymmetry": 0.83, "Vzz_axis": "at 63° to its shortest bond (to C)", "isotope": "14N", "quadrupole_coupling_size_MHz": 5.58, "highest_NQR_line_MHz": 5.34}}}, "structure": {"cell": {"a": 4.72, "b": 5.574, "c": 10.104, "alpha": 83.45, "beta": 76.79, "gamma": 78.32}, "sites": [["C", "2i", 0.0199, 0.4633, 0.2411], ["C", "2i", 0.0517, 0.2827, 0.7941], ["C", "2i", 0.1986, 0.4495, 0.3311], ["C", "2i", 0.2452, 0.1555, 0.8861], ["C", "2i", 0.3524, 0.2473, 0.4108], ["H", "2i", 0.0483, 0.6852, 0.7957], ["H", "2i", 0.2325, 0.0951, 0.4307], ["H", "2i", 0.3684, 0.3088, 0.507], ["H", "2i", 0.4237, 0.82, 0.6454], ["H", "2i", 0.4808, 0.2118, 1.0063], ["O", "2i", 0.2319, 0.68, 0.3474], ["O", "2i", 0.3027, 0.9299, 0.9015], ["O", "2i", 0.3454, 0.3067, 0.9457], ["N", "2i", 0.0722, 0.8496, 0.2685]], "relaxed_in": "r²SCAN+rVV10", "starting_structure": "a measured one from the Crystallography Open Database"}, "ground_state": {"method": "r²SCAN+rVV10", "program": "dft", "energy_above_hull_meV_per_atom": 316, "magnetic_order": "none"}, "notes_on_the_results": {"notes": ["By Löwdin's projections, N's p orbital along the axis of Vzz holds 0.85 electrons, and the two across it 1.38 each on average. These counts move charge from anions to cations, so they compare only between sites with like neighbours, and to about 0.03 electron. In our tests such counts followed large changes of a gradient, but not always those of about 10%.", "Where the asymmetry is near 1, Vzz's sign and axis say little.", "The remaining notes are on the crystal's structure and ground state.", "Its volume ends 10% smaller than in the measured structure from which it began. The calculation leaves out thermal and zero-point expansion.", "Another structure of this formula, a measured one (COD 2223524) in space group P2_1/c, made of separate C₅H₅O₃N molecules whose atoms are bonded differently, lies 133 meV per atom below the crystal."]}, "run_times": {"this_property": ["r²SCAN+rVV10 single point with electric field gradients (28 atoms, 168 k-points): 9 s on 16 vCPUs (AMD EPYC).", "r²SCAN+rVV10 single point (28 atoms, 168 k-points): 17 s on 16 vCPUs (AMD EPYC).", "Together these used 6.9 vCPU-minutes."]}}